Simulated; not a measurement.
{"formula": "ZnTaO3", "space_group": "P-1", "property": "infrared spectrum", "method": {"name": "r²SCAN, from the harmonic vibrations at Γ and the Born charges", "program": "dft", "known_error": "In our tests of r²SCAN on 200 measured infrared and Raman lines of 41 crystals, half of the frequencies were within 1.6% and nine in ten within 7%, soft ones worst, but no intensity was compared with a measurement."}, "notes": ["By symmetry, the optical modes are 15Ag, seen in Raman spectra alone; and 12Au, seen in infrared spectra alone.", "Only a few kinds of bond are examined in naming a mode's motion, so it may also stretch others.", "The lines are at their harmonic, transverse frequencies. Stability away from Γ wasn't calculated. Intensities are areas, averaged over directions and for a mole of the formula as it's written. A relative one has the largest as 100, and is null where symmetry forbids the line. Only the main shares of the kinetic energy are given.", "The values leave out spin–orbit coupling.", "The remaining notes are on the crystal's structure and ground state.", "The gap of an oxide of Zn, Cd, In or tetravalent Sn in r²SCAN is often half the real one."], "structure": {"cell": {"a": 3.841, "b": 3.895, "c": 9.362, "alpha": 89.49, "beta": 78.11, "gamma": 87.16}, "sites": [["Zn", "2i", 0.223, 0.2854, 0.0046], ["Ta", "2i", 0.3246, 0.9655, 0.3519], ["O", "2i", 0.2027, 0.0055, 0.5926], ["O", "2i", 0.3285, 0.4876, 0.3537], ["O", "2i", 0.4244, 0.9919, 0.1449]], "relaxed_in": "r²SCAN", "starting_structure": "a calculated one from the Alexandria database"}, "values": {"infrared_active_lines": 12, "strongest_line_cm-1": 600, "its_intensity_km_per_mol": 1718, "total_intensity_km_per_mol": 7748, "highest_polar_longitudinal_frequency_cm-1": 829, "lines": [{"frequency_cm-1": 50, "symmetry": "Ag", "relative_intensity": null, "raman_active": true, "kinetic_energy": "Ta 83%"}, {"frequency_cm-1": 54, "symmetry": "Au", "relative_intensity": 1, "raman_active": false, "kinetic_energy": "Zn 68%, Ta 18%"}, {"frequency_cm-1": 81, "symmetry": "Au", "relative_intensity": 1, "raman_active": false, "kinetic_energy": "Zn 64%, Ta 23%"}, {"frequency_cm-1": 83, "symmetry": "Ag", "relative_intensity": null, "raman_active": true, "kinetic_energy": "Zn 76%, Ta 20%"}, {"frequency_cm-1": 108, "symmetry": "Ag", "relative_intensity": null, "raman_active": true, "kinetic_energy": "Ta 85%"}, {"frequency_cm-1": 144, "symmetry": "Ag", "relative_intensity": null, "raman_active": true, "kinetic_energy": "Zn 99%"}, {"frequency_cm-1": 157, "symmetry": "Au", "relative_intensity": 13, "raman_active": false, "kinetic_energy": "Zn 51%, O 41%"}, {"frequency_cm-1": 164, "symmetry": "Au", "relative_intensity": 18, "raman_active": false, "kinetic_energy": "O 64%, Zn 22%"}, {"frequency_cm-1": 164, "symmetry": "Ag", "relative_intensity": null, "raman_active": true, "kinetic_energy": "Ta 61%, O 35%"}, {"frequency_cm-1": 176, "symmetry": "Ag", "relative_intensity": null, "raman_active": true, "kinetic_energy": "O 83%, Ta 16%"}, {"frequency_cm-1": 218, "symmetry": "Au", "relative_intensity": 70, "raman_active": false, "kinetic_energy": "O 86%"}, {"frequency_cm-1": 219, "symmetry": "Ag", "relative_intensity": null, "raman_active": true, "kinetic_energy": "O 95%"}, {"frequency_cm-1": 263, "symmetry": "Au", "relative_intensity": 10, "raman_active": false, "kinetic_energy": "O 73%, Ta 17%"}, {"frequency_cm-1": 265, "symmetry": "Ag", "relative_intensity": null, "raman_active": true, "kinetic_energy": "O 89%"}, {"frequency_cm-1": 272, "symmetry": "Au", "relative_intensity": 37, "raman_active": false, "kinetic_energy": "O 91%"}, {"frequency_cm-1": 285, "symmetry": "Ag", "relative_intensity": null, "raman_active": true, "kinetic_energy": "O 88%"}, {"frequency_cm-1": 303, "symmetry": "Ag", "relative_intensity": null, "raman_active": true, "kinetic_energy": "Zn 84%"}, {"frequency_cm-1": 364, "symmetry": "Ag", "relative_intensity": null, "raman_active": true, "kinetic_energy": "O 95%", "motion": "stretches Zn–O"}, {"frequency_cm-1": 391, "symmetry": "Au", "relative_intensity": 45, "raman_active": false, "kinetic_energy": "O 87%", "motion": "stretches Zn–O"}, {"frequency_cm-1": 406, "symmetry": "Au", "relative_intensity": 54, "raman_active": false, "kinetic_energy": "O 87%", "motion": "stretches Ta–O"}, {"frequency_cm-1": 483, "symmetry": "Ag", "relative_intensity": null, "raman_active": true, "kinetic_energy": "O 98%", "motion": "stretches Ta–O"}, {"frequency_cm-1": 522, "symmetry": "Au", "relative_intensity": 68, "raman_active": false, "kinetic_energy": "O 97%", "motion": "stretches Ta–O"}, {"frequency_cm-1": 579, "symmetry": "Ag", "relative_intensity": null, "raman_active": true, "kinetic_energy": "O 98%", "motion": "stretches Ta–O"}, {"frequency_cm-1": 600, "symmetry": "Au", "relative_intensity": 100, "raman_active": false, "kinetic_energy": "O 99%", "motion": "stretches Ta–O"}, {"frequency_cm-1": 679, "symmetry": "Ag", "relative_intensity": null, "raman_active": true, "kinetic_energy": "O 99%", "motion": "stretches Ta–O"}, {"frequency_cm-1": 689, "symmetry": "Au", "relative_intensity": 33, "raman_active": false, "kinetic_energy": "O 99%", "motion": "stretches Ta–O and Zn–O"}, {"frequency_cm-1": 835, "symmetry": "Ag", "relative_intensity": null, "raman_active": true, "kinetic_energy": "O 95%", "motion": "stretches Ta–O and Zn–O"}]}, "ground_state": {"method": "r²SCAN", "program": "dft", "energy_above_hull_meV_per_atom": 122, "magnetic_order": "none"}, "notes_on_the_results": {"notes": ["The Born charges, as means over directions and each element's atoms, are 1.57 for Zn, 7.32 for Ta and −2.96 for O. A line's dipole needn't follow from the mean Born charges, since their principal values run from 1.13 to 1.95 for Zn and from −6.76 to −1.23 for O."]}, "run_times": {"this_property": ["r²SCAN DFPT Γ-point phonons, permittivity and Born charges with their ground state (10 atoms, 112 k-points, further k-points of its own for the field's response): 37 s on 16 vCPUs (AMD EPYC)."]}}